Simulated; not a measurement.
{"formula": "Cs3MoF8", "space_group": "I-42m", "property": "electric field gradients and quadrupole couplings", "method": {"name": "r²SCAN+U (U = 2.7 eV on Mo)", "program": "dft", "known_error": "In our tests on 74 crystals, none a known magnet or with a U, 83 quadrupole couplings lay typically 10% from the measured ones, but small ones can be far off, and in four salts with nearly degenerate d orbitals Fe's Mössbauer splittings were mostly 1.6 to 3 times too large."}, "notes": ["The gradients are for atoms at rest. Vzz is the tensor's principal value of largest size. A coupling is the size of eQVzz/h, for the isotope's tabulated quadrupole moment Q (Stone, IAEA, INDC(NDS)-0833, 2021). A site's number counts its element's sites in the structure's order.", "The gradients are those of the magnetic state, whose order, uneven filling of the orbitals or slight distortion can give a site a gradient or an asymmetry that the structure's symmetry forbids. Where it makes a site's atoms differ, the largest is given. An NQR line leaves out the hyperfine field of that order, which would split it.", "The remaining notes are on the crystal's structure and ground state.", "The gap in r²SCAN+U may be too narrow, but a U on Mo or W can also open a gap in a crystal that is really a metal.", "r²SCAN+U can choose the wrong magnetic order, or give one to a crystal that really has none.", "A U can give moments to a compound with one d electron that really has none, as it does the metal SrVO₃, and VO₂, whose ions really pair."], "caution": "The crystal's structure or ground state is in some doubt; see the notes after the results.", "values": {"sites": {"Cs1": {"Vzz_1e21_V_per_m2": -7.19, "asymmetry": 0.0, "Vzz_axis": "along c", "isotope": "133Cs", "quadrupole_coupling_size_MHz": 0.596, "highest_NQR_line_MHz": 0.128}, "Cs2": {"Vzz_1e21_V_per_m2": 15.0, "asymmetry": 0.0, "Vzz_axis": "along c", "isotope": "133Cs", "quadrupole_coupling_size_MHz": 1.24, "highest_NQR_line_MHz": 0.266}, "Mo": {"Vzz_1e21_V_per_m2": 11.9, "asymmetry": 0.0, "isotope": "95Mo", "quadrupole_coupling_size_MHz": 6.32, "highest_NQR_line_MHz": 1.9}, "F1": {"Vzz_1e21_V_per_m2": 14.0, "asymmetry": 0.12}, "F2": {"Vzz_1e21_V_per_m2": 12.3, "asymmetry": 0.26}}}, "structure": {"cell": {"a": 7.113, "c": 9.076}, "sites": [["Cs", "2a", 0, 0, 0], ["Cs", "4d", 0, 0.5, 0.25], ["Mo", "2b", 0, 0, 0.5], ["F", "8i", 0.1159, 0.1159, 0.3223], ["F", "8i", 0.1919, 0.1919, 0.5654]], "relaxed_in": "r²SCAN+U (U = 2.7 eV on Mo)", "starting_structure": "a calculated one from the Alexandria database"}, "ground_state": {"method": "r²SCAN+U", "program": "dft", "energy_above_hull_meV_per_atom": 10, "magnetic_order": "ferromagnetic", "kind_of_order_is_decided_in_this_method": false}, "notes_on_the_results": {"notes": ["The remaining notes are on the crystal's structure and ground state.", "The crystal lies 10 meV per atom above another structure of this formula, one built by analogy with a form of K₃TaF₈, in space group Cmc2_1.", "The magnetic order is undecided, since the lowest states are too close to rank with confidence.", "The gap depends on the order: in r²SCAN+U and on the same k-points, another state, with opposed spins and no net moment, has a gap that is 0.13 eV wider.", "The electrons with a U may settle in several states, and this is the lowest that a search found in this cell."]}, "run_times": {"this_property": ["r²SCAN+U single point with electric field gradients (12 atoms, 192 k-points, spin-polarised): 72 s on 4 vCPUs (Intel Xeon)."]}}